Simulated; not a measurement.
{"formula": "GaNbO4", "space_group": "I4_1md", "property": "elastic stiffness", "method": {"name": "r²SCAN, from the stresses under strains of about 1% with the atoms relaxed, at 0 K", "program": "dft", "known_error": "In our tests of r²SCAN on semiconductors and insulators without moments, the bulk modulus was typically 6% from the measured one (167 crystals), and the shear modulus 4%, mostly too high (57)."}, "notes": ["The constants are the independent ones, in Voigt's notation, with x along a and y in the plane of a and b.", "The first three moduli are a polycrystal's, as Hill's means of Reuss's and Voigt's bounds, and they give the sound speeds and the Debye temperature. The hydrostatic bulk modulus is a single crystal's, in the limit of zero pressure. The minimum conductivity is Cahill's estimate of what vibrations alone would carry in the same solid fully disordered, at high temperature, and isn't the crystal's.", "An elastically stable crystal can still have unstable vibrations.", "The remaining notes are on the crystal's structure and ground state.", "The gap in r²SCAN is typically 20 to 30% too narrow, by our tests."], "structure": {"cell": {"a": 6.566, "c": 6.049}, "sites": [["Ga", "4a", 0, 0, 0], ["Nb", "4a", 0, 0, 0.4901], ["O", "8b", 0, 0.1956, 0.7546], ["O", "8b", 0, 0.2006, 0.2592]], "relaxed_in": "r²SCAN", "starting_structure": "a calculated one from the Alexandria database"}, "values": {"bulk_modulus_GPa": 222, "shear_modulus_GPa": 97.3, "young_modulus_GPa": 255, "poisson_ratio": 0.31, "elastically_stable": true, "elastic_constants_GPa": {"C11": 424, "C12": 51.7, "C13": 162, "C33": 417, "C44": 91.7, "C66": 50.1}, "density_g_per_cm3": 5.77, "hydrostatic_bulk_modulus_GPa": 220, "bulk_modulus_bounds_GPa": [220, 224], "shear_modulus_bounds_GPa": [88.7, 106], "universal_anisotropy_index": 0.99, "bulk_over_shear_modulus": 2.28, "young_moduli_along_x_y_z_GPa": [361, 361, 307], "linear_compressibilities_along_x_y_z_per_TPa": [1.75, 1.75, 1.04], "longitudinal_sound_speed_km_per_s": 7.81, "transverse_sound_speed_km_per_s": 4.11, "mean_sound_speed_km_per_s": 4.59, "debye_temperature_K": 617, "minimum_lattice_thermal_conductivity_W_per_m_K": 1.8}, "ground_state": {"method": "r²SCAN", "program": "dft", "energy_above_hull_meV_per_atom": 52, "magnetic_order": "none"}, "notes_on_the_results": {"notes": ["The remaining notes are on the crystal's structure and ground state.", "The crystal lies 52 meV per atom above another structure of this formula, one from the Materials Project in space group C2/m."]}, "run_times": {"this_property": ["r²SCAN relaxation in a fixed cell for the elastic constants, 4 runs (12 atoms, 192 k-points): from 13 s (5 steps) to 21 s (8 steps) on 16 vCPUs (AMD EPYC), summing to 65 s.", "r²SCAN relaxation in a fixed cell for the elastic constants (12 atoms, 192 k-points, 1 step): 12 s on 4 vCPUs (AMD EPYC).", "Together these used 18 vCPU-minutes."]}}